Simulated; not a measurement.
{"formula": "Ca3Au2Zn", "space_group": "P4/mmm", "property": "Mössbauer parameters", "of": {"nucleus": "197Au"}, "method": {"name": "r²SCAN", "program": "dft", "known_error": "Those of linear gold(I) were 11 to 38% too small, and those of square-planar gold(III) up to 1.9 mm/s off, most of all where the measured one is near zero."}, "notes": ["Spin–orbit coupling is left out, which can move the gradients at and beside Au. In our tests it moved some heavy elements' by next to nothing, and Bi's in Bi₂Se₃ by over half.", "The line was fitted to shifts from −1.47 to +2.45 mm/s, so one outside that range may be further off."], "caution": "The crystal's structure or ground state is in some doubt; see the notes after the results.", "structure": {"cell": {"a": 3.615, "c": 10.901}, "sites": [["Ca", "1a", 0, 0, 0], ["Ca", "2g", 0, 0, 0.3288], ["Au", "2h", 0.5, 0.5, 0.1675], ["Zn", "1d", 0.5, 0.5, 0.5]], "relaxed_in": "r²SCAN", "starting_structure": "a calculated one from the Alexandria database"}, "values": {"sites": {"Au": {"isomer_shift_mm_per_s": null, "quadrupole_splitting_mm_per_s": -0.55, "Vzz_1e21_V_per_m2": -5.21, "asymmetry": 0, "Vzz_axis": "along c"}}}, "ground_state": {"method": "r²SCAN", "program": "dft", "energy_above_hull_meV_per_atom": 62, "magnetic_order": "none"}, "notes_on_the_results": {"notes": ["The parameters are for atoms at rest. Velocities are for the γ ray of 77.3 keV. The splitting has the sign of eQVzz, for the ground level's tabulated quadrupole moment Q of +547 mb (Stone, IAEA, INDC(NDS)-0833, 2021).", "At Au the isomer shift comes out as +6.46 mm/s.", "By Löwdin's projections in the DFT code, Au's d orbitals hold 9.71 electrons, and dxy + dx²−y² − (dxz + dyz)/2 − dz² is 0.00, with z along the axis of Vzz. These counts move charge from anions to cations, so they compare only between sites with like neighbours, and to about 0.03 electron. A positive imbalance makes Vzz more positive, but uneven p orbitals, which aren't counted, often outweigh it.", "The isomer shift is against a source in Pt, from the density at the nucleus by a straight line that is fitted to the measured shifts of 12 sites. It misses those by nearly a fifth of their range, so the shift isn't given as a value.", "The remaining notes are on the crystal's structure and ground state.", "Another structure of this formula, one from Alexandria in space group Pnma, lies 41 meV per atom below the crystal.", "Spin–orbit coupling takes the ground state's density of states at the Fermi level from 0.70 to 0.53 per eV per atom. So large a change may come from a sharp peak, and is then unreliable."]}, "run_times": {"this_property": ["r²SCAN single point with electric field gradients (6 atoms, 2,890 k-points): 76 s on 4 vCPUs (Intel Xeon).", "r²SCAN single point with electric field gradients on a coarser k-mesh as a check (6 atoms, 1,296 k-points): 60 s on 4 vCPUs (Intel Xeon).", "r²SCAN single point (6 atoms, 588 k-points): 23 s on 4 vCPUs (Intel Xeon).", "Together these used 11 vCPU-minutes."]}}